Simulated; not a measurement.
{"formula": "TiNi9Ga2", "space_group": "P4/mmm", "property": "plasma frequency and Fermi velocity", "method": {"name": "r²SCAN", "program": "The DFT code and BoltzTraP2 26.3.1", "known_error": "In our tests on 28 metals, its plasma frequencies missed the measured ones by 13% in the median and were mostly too high, most of all in the magnets Fe and FeSn, at 1.7 and 2.6 times the measured."}, "notes": ["BoltzTraP2 interpolated the bands from 355 irreducible k-points. The sums over the Fermi surface are at 300 K, without spin–orbit coupling. The plasma frequency is Drude's, unscreened. All electrons are taken to have one mean free path λ, which isn't calculated. Correlations that make electrons heavier are left out.", "These are the figures of the magnetic order that is given, and can change much with that order."], "caution": "The crystal's structure or ground state is in some doubt; see the notes after the results.", "structure": {"cell": {"a": 3.557, "c": 10.587}, "sites": [["Ti", "1a", 0, 0, 0], ["Ni", "1c", 0.5, 0.5, 0], ["Ni", "2e", 0, 0.5, 0.5], ["Ni", "2h", 0.5, 0.5, 0.3349], ["Ni", "4i", 0, 0.5, 0.1685], ["Ga", "2g", 0, 0, 0.3353]], "relaxed_in": "r²SCAN", "starting_structure": "a calculated one from the Alexandria database"}, "values": {"plasma_frequency_eV": 2.8, "rms_fermi_velocity_1e5_m_per_s": 2.23, "resistivity_times_mean_free_path_1e-16_ohm_m2": 17.8, "lowest_plasma_frequency_eV": 2.41, "highest_plasma_frequency_eV": 2.97, "resistivity_times_mean_free_path_along_best_axis_1e-16_ohm_m2": 15.8, "resistivity_times_mean_free_path_along_worst_axis_1e-16_ohm_m2": 24.0, "spin_polarisation_of_current_percent": 1}, "ground_state": {"method": "r²SCAN", "program": "dft", "energy_above_hull_meV_per_atom": 0, "magnetic_order": "ferromagnetic", "kind_of_order_is_decided_in_this_method": false}, "notes_on_the_results": {"notes": ["The plasma frequency is 2.97 eV in the ab plane and 2.41 along c, with a root mean square of 2.80.", "The resistivity times λ is 15.8 × 10⁻¹⁶ Ω m² in the ab plane and 24.0 along c, with a harmonic mean of 17.8.", "The mean plasma frequency is 1.99 eV for the majority spin and 1.96 eV for the minority spin, which add in squares. In these sums the two spins have 0.09 and 0.59 states per eV and atom, with root-mean-square velocities of 4.44 and 1.68 × 10⁵ m/s. With one relaxation time, the current's spin polarisation is 1%, in favour of the majority spin.", "The remaining notes are on the crystal's structure and ground state.", "The magnetic order is undecided, since the lowest states are too close to rank with confidence. DFT often gives a metal weak moments that the real one lacks, so this one's may not be real."]}, "run_times": {"this_property": ["r²SCAN single point with band energies, 5 runs (12 atoms, 784 k-points, spin-polarised): from 11 s (bands at 60 k-points) to 51 s (bands at 320 k-points) on 16 vCPUs (AMD EPYC), summing to 2.6 min.", "BoltzTraP2, band interpolation and Boltzmann transport, 3 runs (12 atoms): from 5 s (22 bands, 164 irreducible k-points) to 7 s (22 bands, 355 irreducible k-points) on 4 vCPUs (Intel Xeon), summing to 18 s.", "Together these used 43 vCPU-minutes."]}}